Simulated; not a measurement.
{"formula": "Ni2FePdO6", "space_group": "R3", "property": "electric field gradients and quadrupole couplings", "method": {"name": "r²SCAN+U (U = 2.4 eV on Ni and 2.5 eV on Fe)", "program": "our DFT code", "known_error": "In our tests on 74 crystals, none a known magnet or with a U, 83 quadrupole couplings lay typically 10% from the measured ones, but small ones can be far off, and in four salts with nearly degenerate d orbitals Fe's Mössbauer splittings were mostly 1.6 to 3 times too large."}, "notes": ["The gradients are for atoms at rest. Vzz is the tensor's principal value of largest size. A coupling is the size of eQVzz/h, for the isotope's tabulated quadrupole moment Q (Stone, IAEA, INDC(NDS)-0833, 2021). A site's number counts its element's sites in the structure's order.", "The gradients are those of the magnetic state, whose order, uneven filling of the orbitals or slight distortion can give a site a gradient or an asymmetry that the structure's symmetry forbids. Where it makes a site's atoms differ, the largest is given. An NQR line leaves out the hyperfine field of that order, which would split it.", "The remaining notes are on the crystal's structure and ground state.", "r²SCAN+U can choose the wrong magnetic order, or give one to a crystal that really has none."], "caution": "Some of these results are doubtful; see the notes after them.", "values": {"sites": {"Ni1": {"Vzz_1e21_V_per_m2": -0.16, "asymmetry": 0.0, "isotope": "61Ni", "quadrupole_coupling_size_MHz": 0.633, "highest_NQR_line_MHz": 0.317}, "Ni2": {"Vzz_1e21_V_per_m2": -0.29, "asymmetry": 0.0, "isotope": "61Ni", "quadrupole_coupling_size_MHz": 1.14, "highest_NQR_line_MHz": 0.569}, "Fe": {"Vzz_1e21_V_per_m2": 2.13, "asymmetry": 0.0}, "Pd": {"Vzz_1e21_V_per_m2": null}, "O1": {"Vzz_1e21_V_per_m2": 9.19, "asymmetry": 0.84, "Vzz_axis": "towards a neighbouring Pd", "isotope": "17O", "quadrupole_coupling_size_MHz": 5.69, "highest_NQR_line_MHz": 1.54}, "O2": {"Vzz_1e21_V_per_m2": 8.69, "asymmetry": 0.36, "Vzz_axis": "towards a neighbouring Pd", "isotope": "17O", "quadrupole_coupling_size_MHz": 5.38, "highest_NQR_line_MHz": 1.58}}}, "structure": {"cell": {"a": 5.042, "c": 13.654}, "sites": [["Ni", "3a", 0, 0, 0], ["Ni", "3a", 0, 0, 0.2986], ["Fe", "3a", 0, 0, 0.5023], ["Pd", "3a", 0, 0, 0.8018], ["O", "9b", 0.003, 0.305, 0.3977], ["O", "9b", 0.0286, 0.6658, 0.5649]], "relaxed_in": "r²SCAN+U (U = 2.4 eV on Ni and 2.5 eV on Fe)", "starting_structure": "a calculated one, made by putting other elements into a structure from the Materials Project or the Crystallography Open Database and relaxing it with the learned potential PET-OMat"}, "ground_state": {"method": "r²SCAN+U", "program": "our DFT code", "energy_above_hull_meV_per_atom": 55, "magnetic_order": "ferrimagnetic", "kind_of_order_is_decided_in_this_method": false}, "notes_on_the_results": {"notes": ["In 10²¹ V/m², Vzz comes out as −1.76 (asymmetry 0.00) at Pd. That isn't given as a value, since it's what is left of large parts that cancel, on which our codes have disagreed.", "By Löwdin's projections, O1's p orbital along the axis of Vzz holds 1.52 electrons, and the two across it 1.75 each on average; O2's p orbital along the axis of Vzz holds 1.54 electrons, and the two across it 1.76 each on average. These counts move charge from anions to cations, so they compare only between sites with like neighbours, and to about 0.03 electron. In our tests such counts followed large changes of a gradient, but not always those of about 10%.", "The gradient at Ni1 and Ni2 is less sure than the known error says. In our repeats of gradients over 0.3 × 10²¹ V/m² that passed our other checks, our DFT code's and VASP's sizes differed by over a quarter at 17 of 48 sites of Ni and 12 of 44 of Ir, against 4% of all others.", "At Ni1, Ni2 and Fe, a coarser mesh of k-points may change the gradient by up to a quarter, or by 0.04 × 10²¹ V/m² where it is small.", "Where the asymmetry is near 1, Vzz's sign and axis say little.", "The remaining notes are on the crystal's structure and ground state.", "The magnetic order is undecided, since the lowest states are too close to rank with confidence.", "Against the structure on which the magnetic orders were first compared, the lowest one's relaxation shifts atoms by up to 0.08 Å.", "The Fe ions lie on a symmetry axis and, by a rough count from the net moment, may have their d level partly filled, and no run started from a Jahn–Teller distortion that alternates from ion to ion. So r²SCAN+U could have missed a gap that needs such a distortion, or an order of the orbitals or charges.", "The electrons with a U may settle in several states, and this is the lowest that a search found in this cell.", "The crystal comes out as a metal with its U, which suits insulators: a U favours moments, and an order of charges or orbitals that would open a gap can be missed."]}, "run_times": {"this_property": ["Our DFT code, r²SCAN+U single point with electric field gradients, 2 runs (10 atoms, spin-polarised): 1.7 min (2,000 k-points) and 4.9 min (16×16×16 k-mesh) on 16 vCPUs (AMD EPYC).", "Our DFT code, r²SCAN+U single point (10 atoms, 10×10×10 k-mesh, spin-polarised): 65 s on 16 vCPUs (AMD EPYC).", "Together these used 2.1 vCPU-hours."]}}